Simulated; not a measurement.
{"material": "amorphous TaYO₄ on monolayer WSe₂", "family": "amorphous insulators on monolayer channels", "design": {"channel": "WSe2", "host": "Y", "guest": "Ta", "share": 0.5, "nitrogen": 0}, "what": "one periodic stack of amorphous TaYO₄ and monolayer WSe₂, with two interfaces", "formula": "Ta19W12Y19H8O80Se24", "method": "A stack is periodic, with one perfect trigonal prismatic sheet of 12 formula units between the two faces of a film of the insulator. The film was melted and quenched alone by the learned potential PET-MAD, with every mass set to 25 u, and four hydrogens on each face, which extra anions balance (two H₂O in an oxide). Restraints kept it within 21 Å, the anions apart, and each hydrogen on an anion near its face. That potential, with D3's dispersion, laid the sheet on the film and set the stack's height. Then r²SCAN+rVV10 relaxed its atoms for up to about eight steps at Γ, and r²SCAN at one other k-point lined up the sheet and the film's middle by the potentials at their atoms. The insulator's edges are medians over 6 cells of the glass alone, which PET-MAD quenched and r²SCAN relaxed. They are from PBE0 with 1/ε∞ of exact exchange, in one snapshot of PET-MAD's zero-point and 300 K vibrations. The sheet is cut from the 2H crystal, as r²SCAN+rVV10 relaxes that. Its edges are the free sheet's in HSE06, each moved as spin–orbit coupling moves r²SCAN's. The code is our DFT code, but for the crystal, the spin–orbit shifts and the glass's ε∞, which are VASP's.", "check_against_measurements": {"summary": "This method failed its check, against 20 barriers for holes by photoemission on MoS₂ and WS₂ of one or more layers. A change of insulator was 1.31 eV off (root mean square), where 0.5 was allowed and predicting no change gives 1.28. The values were 1.0 eV off, and the worst, one each of TiO₂ and ZnO, 2.5 eV. Three changes of channel on silica were 0.95 eV off, against 0.57. Six conduction edges by internal photoemission were from 0.4 eV too low to 1.4 eV too high. These figures are from before hydrogen was tethered to the anions in the melt. The channel's gap, which the barrier for electrons subtracts, is unchecked, as are the density, the permittivity and the bonds.", "properties": {}}, "caveats": ["The barriers rest on the dipoles of the film's faces, which the potential and the assumed amount of hydrogen set, and the standard errors leave that out. The potential feels no long-range field, and nothing keeps a film unpolarised. So a stack's barriers are for the film's middle, between faces whose own can differ by 2 eV. An insulator that is grown on a sheet may meet it quite differently, and its screening of the sheet's gap isn't included.", "A stack has a gap if r²SCAN gives it over 0.3 eV at its one k-point. The others are averaged in, and the mean is unsound if they are the majority.", "By our own rule, a cell is partly crystallised if its cations' strongest Bragg peak is over half a perfect crystal's. Glassy ones have 0.15 to 0.4 of it, and some lie between.", "The hybrid's gaps of these glasses can miss those of real films by about 2 eV either way. Silica's is 9.9 eV against a measured 8.9 (Afanas'ev and Stesmans, 2000).", "The quick quench leaves defects in some films, such as molecules of water, or silicon with under four anions."], "this_stack": {"electron_barrier_ev": 0.947, "hole_barrier_ev": 3.227, "r2scan_gap_at_one_k_point_ev": 2.267}, "mean_of_all_stacks": {"electron_barrier_ev": 1.547, "hole_barrier_ev": 2.622, "percent_with_a_gap": 100.0}, "partly_crystallised": false, "strongest_bragg_peak_of_the_cations": 0.22, "closest_pair_across_without_hydrogen": {"atoms": "Se–O", "angstrom": 3.0}, "hydrogens_on_no_anion": 0, "oxygens_with_two_or_more_hydrogens": 1, "quench_ps": 14.7, "structure_from_learned_potential": {"lattice_angstrom": [[11.424, 0.0, 0.0], [-5.712, 9.894, 0.0], [0.0, 0.0, 24.993]], "sites_fractional": [["W", 0.1936, 0.6703, 0.0625], ["Se", 0.858, 0.3373, 0.995], ["Se", 0.8577, 0.3359, 0.1282], ["W", 0.3586, 0.0034, 0.0618], ["Se", 0.0272, 0.6698, 0.9967], ["Se", 0.0259, 0.6699, 0.1284], ["W", 0.1914, 0.1695, 0.0614], ["Se", 0.8588, 0.8353, 0.9952], ["Se", 0.8584, 0.8371, 0.1281], ["W", 0.3592, 0.504, 0.0617], ["Se", 0.0247, 0.1699, 0.9948], ["Se", 0.0232, 0.1688, 0.127], ["W", 0.525, 0.8367, 0.0617], ["Se", 0.1921, 0.5036, 0.9954], ["Se", 0.1915, 0.5016, 0.1283], ["W", 0.525, 0.3358, 0.0615], ["Se", 0.1918, 0.0027, 0.9952], ["Se", 0.1918, 0.0043, 0.1285], ["W", 0.6914, 0.67, 0.0619], ["Se", 0.3587, 0.3367, 0.995], ["Se", 0.3591, 0.3365, 0.1273], ["W", 0.8571, 0.0026, 0.061], ["Se", 0.5255, 0.6701, 0.9951], ["Se", 0.5251, 0.6703, 0.1285], ["W", 0.6909, 0.1698, 0.0614], ["Se", 0.3584, 0.8366, 0.9952], ["Se", 0.3593, 0.8373, 0.1288], ["W", 0.8583, 0.5027, 0.0622], ["Se", 0.5244, 0.1696, 0.9948], ["Se", 0.525, 0.17, 0.1285], ["W", 0.0259, 0.8371, 0.0622], ["Se", 0.6922, 0.5031, 0.996], ["Se", 0.6911, 0.5028, 0.1283], ["W", 0.024, 0.3362, 0.0614], ["Se", 0.6907, 0.0032, 0.9946], ["Se", 0.6918, 0.0037, 0.128], ["O", 0.836, 0.0682, 0.3119], ["O", 0.2997, 0.586, 0.5908], ["O", 0.9494, 0.9893, 0.6498], ["O", 0.8725, 0.4766, 0.3364], ["O", 0.0095, 0.3565, 0.2494], ["Ta", 0.0999, 0.0112, 0.6111], ["Ta", 0.1975, 0.3773, 0.6138], ["O", 0.0446, 0.3089, 0.6572], ["Y", 0.012, 0.0169, 0.465], ["Ta", 0.8622, 0.3577, 0.7523], ["Y", 0.0377, 0.5545, 0.4026], ["O", 0.7044, 0.5766, 0.3562], ["Y", 0.8819, 0.28, 0.318], ["O", 0.8509, 0.487, 0.7993], ["Y", 0.5212, 0.2861, 0.8082], ["O", 0.5488, 0.9007, 0.4335], ["O", 0.2673, 0.0469, 0.5572], ["Y", 0.5892, 0.4212, 0.6106], ["O", 0.4379, 0.42, 0.78], ["O", 0.3034, 0.4411, 0.6782], ["O", 0.4407, 0.6374, 0.3999], ["O", 0.7891, 0.8195, 0.487], ["O", 0.5408, 0.9783, 0.7377], ["O", 0.7113, 0.9799, 0.8342], ["Y", 0.8878, 0.3703, 0.6157], ["O", 0.6693, 0.2995, 0.4302], ["Ta", 0.1928, 0.0083, 0.794], ["O", 0.6638, 0.6462, 0.5841], ["O", 0.3812, 0.9036, 0.3585], ["Y", 0.1551, 0.6065, 0.5309], ["O", 0.314, 0.1543, 0.8316], ["Y", 0.5653, 0.3509, 0.3572], ["O", 0.4542, 0.3346, 0.2845], ["Y", 0.3616, 0.791, 0.6386], ["O", 0.5805, 0.7035, 0.8545], ["O", 0.5284, 0.7011, 0.503], ["O", 0.5783, 0.5402, 0.6813], ["O", 0.2224, 0.6147, 0.3582], ["O", 0.0162, 0.9911, 0.3775], ["Ta", 0.2776, 0.746, 0.7758], ["O", 0.0731, 0.7559, 0.5194], ["O", 0.1856, 0.2861, 0.2254], ["O", 0.068, 0.3809, 0.5614], ["Y", 0.2624, 0.4214, 0.407], ["O", 0.5394, 0.7582, 0.6322], ["O", 0.9994, 0.9397, 0.5499], ["Ta", 0.9531, 0.6801, 0.8162], ["O", 0.7221, 0.8364, 0.3888], ["O", 0.4084, 0.4408, 0.5763], ["O", 0.1414, 0.8867, 0.6457], ["O", 0.9856, 0.731, 0.7417], ["O", 0.2888, 0.9267, 0.7675], ["Ta", 0.8555, 0.9294, 0.3395], ["O", 0.8463, 0.0736, 0.4624], ["O", 0.7447, 0.5596, 0.4759], ["O", 0.9816, 0.3066, 0.7721], ["O", 0.914, 0.4878, 0.6943], ["O", 0.1643, 0.2317, 0.4667], ["O", 0.4363, 0.0457, 0.4837], ["O", 0.486, 0.0091, 0.64], ["O", 0.209, 0.7225, 0.7022], ["Y", 0.2071, 0.9613, 0.3621], ["O", 0.0583, 0.6038, 0.6118], ["Ta", 0.2663, 0.2388, 0.2807], ["O", 0.075, 0.8703, 0.8407], ["O", 0.7758, 0.2554, 0.5328], ["O", 0.4934, 0.22, 0.7204], ["O", 0.5514, 0.2991, 0.5295], ["Ta", 0.3616, 0.7507, 0.3978], ["Y", 0.8625, 0.7031, 0.5434], ["O", 0.6131, 0.4676, 0.8672], ["Ta", 0.4421, 0.5334, 0.7298], ["O", 0.6455, 0.1997, 0.3255], ["O", 0.8805, 0.6198, 0.8891], ["O", 0.3261, 0.8282, 0.5561], ["Y", 0.622, 0.6298, 0.4294], ["O", 0.4227, 0.8398, 0.8285], ["O", 0.0281, 0.7384, 0.3599], ["Ta", 0.6854, 0.9114, 0.4819], ["O", 0.7924, 0.2178, 0.6906], ["Ta", 0.7142, 0.8226, 0.8009], ["O", 0.2088, 0.0559, 0.287], ["Ta", 0.5716, 0.0143, 0.8138], ["Ta", 0.2487, 0.9093, 0.51], ["Ta", 0.0247, 0.694, 0.6696], ["O", 0.2474, 0.7575, 0.4515], ["Y", 0.5426, 0.0809, 0.4052], ["Ta", 0.5887, 0.1424, 0.6937], ["Ta", 0.8698, 0.6385, 0.3191], ["O", 0.6442, 0.2623, 0.6292], ["O", 0.6825, 0.2198, 0.7757], ["O", 0.1204, 0.6601, 0.8148], ["Y", 0.3655, 0.217, 0.4721], ["O", 0.8197, 0.7458, 0.8132], ["O", 0.4578, 0.4078, 0.4235], ["O", 0.6481, 0.9681, 0.5439], ["O", 0.8103, 0.937, 0.7411], ["O", 0.8811, 0.7091, 0.6394], ["O", 0.8748, 0.6019, 0.2442], ["O", 0.1729, 0.4963, 0.4632], ["O", 0.1887, 0.9869, 0.4519], ["O", 0.2061, 0.2856, 0.3393], ["O", 0.114, 0.0758, 0.7476], ["O", 0.7897, 0.4864, 0.5708], ["O", 0.987, 0.3395, 0.3923], ["O", 0.3439, 0.6278, 0.7577], ["Ta", 0.4929, 0.6335, 0.5725], ["Y", 0.5602, 0.1031, 0.5599], ["Y", 0.7354, 0.7765, 0.6695], ["O", 0.8584, 0.8019, 0.2933], ["O", 0.399, 0.1531, 0.3881], ["Ta", 0.7394, 0.395, 0.4971], ["O", 0.1892, 0.2057, 0.6089], ["O", 0.5992, 0.7174, 0.7449], ["O", 0.9363, 0.4775, 0.4818], ["O", 0.5324, 0.1198, 0.8559], ["Y", 0.9768, 0.2972, 0.4802], ["Y", 0.9744, 0.138, 0.7179], ["H", 0.5932, 0.1466, 0.2954], ["H", 0.115, 0.314, 0.2332], ["H", 0.0406, 0.4435, 0.2333], ["H", 0.8666, 0.6621, 0.2195], ["H", 0.8932, 0.6897, 0.9139], ["H", 0.5874, 0.5369, 0.8629], ["H", 0.5015, 0.7093, 0.8636], ["H", 0.7083, 0.5162, 0.8793]]}, "structure_after_r2scan": {"lattice_angstrom": [[11.424, 0.0, 0.0], [-5.712, 9.894, 0.0], [0.0, 0.0, 24.993]], "sites_fractional": [["W", 0.1963, 0.6165, 0.06], ["Se", 0.8619, 0.2825, 0.9936], ["Se", 0.8619, 0.2821, 0.1273], ["W", 0.3622, 0.9495, 0.0604], ["Se", 0.0296, 0.6156, 0.9938], ["Se", 0.0302, 0.6155, 0.1273], ["W", 0.1948, 0.1154, 0.0605], ["Se", 0.8618, 0.7832, 0.9951], ["Se", 0.8622, 0.7826, 0.127], ["W", 0.3621, 0.449, 0.0606], ["Se", 0.0289, 0.1162, 0.9934], ["Se", 0.0281, 0.1157, 0.1274], ["W", 0.5293, 0.7825, 0.0604], ["Se", 0.1958, 0.4491, 0.9934], ["Se", 0.1957, 0.4507, 0.1266], ["W", 0.5288, 0.282, 0.0606], ["Se", 0.1955, 0.9491, 0.9934], ["Se", 0.1958, 0.9493, 0.1275], ["W", 0.6943, 0.6142, 0.0608], ["Se", 0.3621, 0.2821, 0.9936], ["Se", 0.3622, 0.282, 0.1273], ["W", 0.862, 0.9507, 0.0606], ["Se", 0.5287, 0.6152, 0.9937], ["Se", 0.5284, 0.6154, 0.1276], ["W", 0.6951, 0.1157, 0.0605], ["Se", 0.3633, 0.7834, 0.9933], ["Se", 0.3625, 0.7827, 0.1271], ["W", 0.8624, 0.4492, 0.0607], ["Se", 0.5287, 0.1158, 0.9936], ["Se", 0.5287, 0.1156, 0.1275], ["W", 0.0301, 0.7824, 0.0607], ["Se", 0.6954, 0.4481, 0.994], ["Se", 0.6952, 0.4482, 0.1277], ["W", 0.0289, 0.2825, 0.0604], ["Se", 0.6953, 0.9495, 0.9934], ["Se", 0.6953, 0.9494, 0.1275], ["O", 0.8364, 0.0838, 0.3123], ["O", 0.2977, 0.6021, 0.5915], ["O", 0.9436, 0.0047, 0.6495], ["O", 0.8675, 0.4883, 0.3373], ["O", 0.019, 0.3758, 0.2527], ["Ta", 0.0963, 0.0267, 0.6118], ["Ta", 0.1956, 0.3941, 0.6144], ["O", 0.0424, 0.3273, 0.6576], ["Y", 0.01, 0.0304, 0.4651], ["Ta", 0.8606, 0.3741, 0.7527], ["Y", 0.0341, 0.5676, 0.4024], ["O", 0.703, 0.5908, 0.356], ["Y", 0.8813, 0.2949, 0.3177], ["O", 0.8503, 0.5039, 0.7992], ["Y", 0.5199, 0.3059, 0.8095], ["O", 0.5466, 0.9146, 0.4348], ["O", 0.2636, 0.0624, 0.5582], ["Y", 0.5879, 0.4361, 0.6104], ["O", 0.435, 0.4382, 0.7802], ["O", 0.3009, 0.4587, 0.6788], ["O", 0.4401, 0.652, 0.4003], ["O", 0.7876, 0.8331, 0.4876], ["O", 0.535, 0.9934, 0.7395], ["O", 0.7084, 0.9968, 0.8345], ["Y", 0.8857, 0.3853, 0.6157], ["O", 0.6674, 0.3125, 0.431], ["Ta", 0.192, 0.0271, 0.7932], ["O", 0.6617, 0.6607, 0.584], ["O", 0.3783, 0.9157, 0.3598], ["Y", 0.153, 0.6216, 0.531], ["O", 0.3122, 0.172, 0.8312], ["Y", 0.5668, 0.3655, 0.3566], ["O", 0.4555, 0.3456, 0.2846], ["Y", 0.3608, 0.8055, 0.6396], ["O", 0.5768, 0.7201, 0.8535], ["O", 0.5267, 0.7155, 0.5036], ["O", 0.575, 0.5534, 0.681], ["O", 0.2203, 0.6265, 0.3598], ["O", 0.0135, 0.0036, 0.378], ["Ta", 0.2795, 0.7683, 0.7755], ["O", 0.0714, 0.7716, 0.5192], ["O", 0.1871, 0.294, 0.2245], ["O", 0.0667, 0.3962, 0.5614], ["Y", 0.2597, 0.4367, 0.4055], ["O", 0.5371, 0.7704, 0.6334], ["O", 0.9968, 0.9557, 0.5504], ["Ta", 0.9536, 0.6976, 0.8171], ["O", 0.7222, 0.8527, 0.3899], ["O", 0.4048, 0.4548, 0.5767], ["O", 0.137, 0.902, 0.6463], ["O", 0.979, 0.7443, 0.7416], ["O", 0.2877, 0.9466, 0.7663], ["Ta", 0.8538, 0.9437, 0.3395], ["O", 0.8439, 0.0876, 0.4634], ["O", 0.7447, 0.5743, 0.476], ["O", 0.98, 0.3229, 0.7723], ["O", 0.9118, 0.5033, 0.6945], ["O", 0.1615, 0.2464, 0.4665], ["O", 0.4345, 0.0608, 0.4845], ["O", 0.4876, 0.0238, 0.6409], ["O", 0.2056, 0.7418, 0.702], ["Y", 0.2059, 0.9752, 0.3626], ["O", 0.054, 0.6178, 0.6117], ["Ta", 0.268, 0.2501, 0.2806], ["O", 0.0749, 0.8885, 0.8397], ["O", 0.7735, 0.27, 0.534], ["O", 0.4891, 0.2342, 0.7216], ["O", 0.55, 0.3143, 0.5298], ["Ta", 0.3589, 0.7639, 0.3993], ["Y", 0.8617, 0.7182, 0.5439], ["O", 0.6129, 0.4901, 0.8672], ["Ta", 0.4426, 0.5519, 0.7296], ["O", 0.6432, 0.2114, 0.3264], ["O", 0.8838, 0.6352, 0.8894], ["O", 0.3241, 0.8451, 0.5577], ["Y", 0.6211, 0.6435, 0.429], ["O", 0.4191, 0.8589, 0.83], ["O", 0.0267, 0.7513, 0.3603], ["Ta", 0.6834, 0.9244, 0.4826], ["O", 0.7892, 0.2332, 0.6909], ["Ta", 0.7146, 0.8399, 0.8017], ["O", 0.2086, 0.0672, 0.2875], ["Ta", 0.5697, 0.0328, 0.8154], ["Ta", 0.2473, 0.9258, 0.5111], ["Ta", 0.0218, 0.7087, 0.6701], ["O", 0.2469, 0.7726, 0.4533], ["Y", 0.5411, 0.0946, 0.4056], ["Ta", 0.5866, 0.159, 0.6949], ["Ta", 0.8693, 0.6528, 0.3185], ["O", 0.6407, 0.2779, 0.63], ["O", 0.68, 0.2364, 0.7755], ["O", 0.122, 0.6791, 0.8142], ["Y", 0.3644, 0.2332, 0.4715], ["O", 0.8191, 0.7622, 0.8148], ["O", 0.4567, 0.4225, 0.4229], ["O", 0.6464, 0.9819, 0.5446], ["O", 0.8096, 0.9563, 0.7421], ["O", 0.8784, 0.7242, 0.6393], ["O", 0.8822, 0.6176, 0.2445], ["O", 0.1728, 0.5116, 0.4634], ["O", 0.1878, 0.0025, 0.4523], ["O", 0.2075, 0.2962, 0.3394], ["O", 0.1148, 0.0938, 0.7455], ["O", 0.7876, 0.5009, 0.5712], ["O", 0.9868, 0.354, 0.3924], ["O", 0.3492, 0.6542, 0.7547], ["Ta", 0.4906, 0.6474, 0.573], ["Y", 0.559, 0.118, 0.5607], ["Y", 0.7359, 0.7936, 0.6696], ["O", 0.8555, 0.8145, 0.2942], ["O", 0.3984, 0.167, 0.3886], ["Ta", 0.7382, 0.4094, 0.4973], ["O", 0.1854, 0.2213, 0.6107], ["O", 0.604, 0.7328, 0.745], ["O", 0.9355, 0.4912, 0.4823], ["O", 0.5337, 0.1418, 0.8567], ["Y", 0.978, 0.3115, 0.4801], ["Y", 0.9736, 0.1556, 0.7181], ["H", 0.5919, 0.1573, 0.2962], ["H", 0.1206, 0.3261, 0.2331], ["H", 0.0458, 0.4593, 0.2342], ["H", 0.8764, 0.6761, 0.2179], ["H", 0.8936, 0.7028, 0.9153], ["H", 0.5878, 0.5605, 0.8637], ["H", 0.4975, 0.7249, 0.863], ["H", 0.7072, 0.5358, 0.8801]]}, "definitions": "The barrier for holes is the channel's valence edge less the insulator's, and that for electrons is the insulator's conduction edge less the channel's. By our own rule, the glass's valence edge passes over one filled level for every 20 anions, which in oxides usually puts it 0.2 to 0.7 eV under the highest, and with nitrogen can put it further. Its conduction edge passes over up to as many empty levels that are spread over fewer than ten atoms.", "run_times": ["r²SCAN and HSE06 on the channel in our DFT code, 2 runs (3 to 12 atoms): 24 to 45 s each on 16 vCPUs (AMD EPYC, Intel Xeon).", "melt, quench and vibrations of the glass with PET-MAD, 6 runs (96 atoms): 1,339 to 1,531 s each on 4 vCPUs (AMD EPYC).", "r²SCAN relaxation of the glass in our DFT code, 6 runs (96 atoms): 94 to 526 s each on 16 vCPUs (AMD EPYC, Intel Xeon).", "levels of the glass in our DFT code, once with HSE06 and twice with dielectric-dependent PBE0, 6 runs (96 atoms): 187 to 313 s each on 16 vCPUs (AMD EPYC, Intel Xeon).", "melt and quench of the film with PET-MAD, 16 runs (126 atoms): 1,295 to 3,818 s each on 4 vCPUs (AMD EPYC).", "relaxation of the sheet on the film with PET-MAD and D3, 16 runs (162 atoms): 469 to 949 s each on 4 vCPUs (AMD EPYC).", "r²SCAN+rVV10 relaxation of the stack in our DFT code, 16 runs (162 atoms): 74 to 158 s each on 16 vCPUs (AMD EPYC)."]}